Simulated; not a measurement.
{"formula": "Na2UBr6", "space_group": "P-31m", "property": "band gap", "method": {"name": "HSE06, without phonons or spin–orbit coupling", "program": "dft", "known_error": "We have no test on such magnets, and in our tests on four magnetic dioxides of actinides HSE06 missed the measured gap by 0.3 eV on average."}, "notes": ["Whether the gap is direct is judged in the zone of the magnetic cell, which is twice as large as the crystal's primitive cell and folds its bands.", "HSE06 with spin–orbit coupling isn't set up here for magnets.", "Spin–orbit coupling, which is left out, splits a partly filled f shell, and may change this gap markedly.", "The remaining notes are on the crystal's structure and ground state.", "A partly filled 5f shell has several states in r²SCAN, and a calculation can end in one that is up to 0.1 eV per atom above the lowest, with another gap and another ranking of the magnetic orders.", "The ground state's moments on uranium are the spins alone, without the orbital moments that spin–orbit coupling brings. The real moments on uranium, and their order, may be quite different, or they may vanish.", "r²SCAN puts the filled 5f levels of uranium too high and the empty ones too low, so the real gap may be much wider than r²SCAN's, as it was by 1.5 to 2 eV in our tests of three dioxides.", "r²SCAN+rVV10 can choose the wrong magnetic order, or give one to a crystal that really has none."], "caution": "The crystal's structure or ground state is in some doubt; see the notes after the results.", "values": {"band_gap_eV": 3.11, "gap_type": "direct", "least_direct_gap_eV": 3.11, "band_gap_with_spin_orbit_eV": null}, "structure": {"cell": {"a": 7.249, "c": 6.329}, "sites": [["Na", "2c", "1/3", "2/3", 0], ["U", "1a", 0, 0, 0], ["Br", "6k", 0.3173, 0, 0.25]], "relaxed_in": "r²SCAN+rVV10", "starting_structure": "a guess, made by putting other elements into another crystal's structure, and relaxing or resizing it with learned potentials"}, "ground_state": {"method": "r²SCAN+rVV10", "program": "dft", "energy_above_hull_meV_per_atom": 0, "band_gap_eV": 0.94, "band_gap_with_spin_orbit_eV": null, "magnetic_order": "antiferromagnetic", "kind_of_order_is_decided_in_this_method": false}, "notes_on_the_results": {"notes": ["The remaining notes are on the crystal's structure and ground state.", "The magnetic order is undecided, since the states that were compared may fill their orbitals differently.", "In its magnetic order, a distortion strains the crystal by up to 0.5% and shifts atoms by up to 0.02 Å, which is averaged out in the structure that is given.", "The electrons can settle in several states here, whose bands differ. The runs for r²SCAN+rVV10's bands were checked against the state that gives the energy, by their energy and their gap on its k-mesh.", "A further r²SCAN+rVV10 start on the same structure and k-points, with the DFT code's light search for a lower state, ended at the same energy. That search tries few states, and is no full test of this one's stability, so there may be a lower one, with other bands.", "The r²SCAN+rVV10 runs with spin–orbit coupling give no gap here, since they weren't set up from these bands."]}, "run_times": {"this_property": ["HSE06 single point with band energies, 2 runs (18 atoms, 18 k-points, bands at 4 k-points, spin-polarised): 15 to 38 min each on 32 vCPUs (Intel Xeon).", "PBEsol+U single point, 2 runs (18 atoms, 6 k-points, spin-polarised): 19 s to 3.9 min each on 4 vCPUs (Intel Xeon).", "PBEsol+U search for the lowest filling of the orbitals (18 atoms, 6 k-points, spin-polarised, light settings): 4.8 min on 4 vCPUs (Intel Xeon).", "Together these used 29 vCPU-hours."]}}